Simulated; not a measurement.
{"formula": "Mg3Si4O10(O2)", "space_group": "Cc", "property": "refractive index and optical absorption", "method": {"name": "r²SCAN+rVV10 by independent particles, moved to HSE06's gap, without excitons, local fields, phonons or spin–orbit coupling", "program": "dft", "known_error": "In our tests on 54 crystals with direct gaps over 1.2 eV, it missed the refractive index measured below the gap by 3% on average, while Abbe numbers were about a quarter too high, and absorption near the edge was often only half the measured."}, "notes": ["Local fields would lower the index and the absorption most for light polarised perpendicular to its layers. In our tests on four layered semiconductors, that index less the one within the layers was 0.2 to 0.6 too high, so a large birefringence may be half the real one, and a small one many times too small or of the wrong sign.", "The remaining notes are on the crystal's structure and ground state.", "The gap in r²SCAN+rVV10 is typically 20 to 30% too narrow, by our tests."], "structure": {"cell": {"a": 5.391, "b": 9.093, "c": 18.757, "beta": 96.66}, "sites": [["Mg", "4a", 0, 0.0072, 0], ["Mg", "4a", 0.0324, 0.3366, 0.4999], ["Mg", "4a", 0.0645, 0.3197, 0.9993], ["Si", "4a", 0.2662, 0.4951, 0.6488], ["Si", "4a", 0.2667, 0.1689, 0.1485], ["Si", "4a", 0.2973, 0.3421, 0.3508], ["Si", "4a", 0.2989, 0.3219, 0.8509], ["O", "4a", 0.029, 0.2681, 0.3228], ["O", "4a", 0.0308, 0.2465, 0.8239], ["O", "4a", 0.2314, 0.4937, 0.5611], ["O", "4a", 0.2348, 0.1715, 0.061], ["O", "4a", 0.2647, 0.3371, 0.1776], ["O", "4a", 0.2527, 0.1322, 0.5338], ["O", "4a", 0.3124, 0.0405, 0.4657], ["O", "4a", 0.2999, 0.4896, 0.8219], ["O", "4a", 0.3286, 0.3446, 0.4383], ["O", "4a", 0.3342, 0.3207, 0.9386], ["O", "4a", 0.5341, 0.4194, 0.6762], ["O", "4a", 0.5352, 0.0952, 0.1762]], "relaxed_in": "r²SCAN+rVV10", "starting_structure": "a calculated one from the Alexandria database"}, "values": {"refractive_index_at_long_wavelengths": 1.54, "electronic_permittivity": 2.37, "refractive_index_at_589_nm": 1.55, "refractive_index_at_589_nm_by_polarisation": {"at 30° from a": 1.53, "along b": 1.55, "at 24° from c": 1.57}, "birefringence_at_long_wavelengths": 0.032, "birefringence_at_589_nm": 0.034, "abbe_number": 84, "onset_of_direct_absorption_at_1_per_μm_eV": 5.66, "onset_above_band_gap_eV": 0.14, "onset_of_direct_absorption_at_10_per_μm_eV": 8.94, "direct_absorption_at_589_nm_per_μm": 0, "efficiency_of_an_ideal_solar_cell_0.5_μm_thick_by_direct_absorption_percent": 0.0}, "ground_state": {"method": "r²SCAN+rVV10", "program": "dft", "energy_above_hull_meV_per_atom": 118, "magnetic_order": "none"}, "notes_on_the_results": {"notes": ["Every transition is moved up by 1.74 eV, which makes the least direct gap 5.52 eV, as in HSE06. That is also its band gap.", "The transition across r²SCAN+rVV10's least direct gap, at Γ, is weak: its Kane energy 2|p|²/m is 0.02 eV, as a mean over polarisations. That is summed over the 2 transitions within about 0.03 eV of the lowest. The first transition at that point whose mean Kane energy is 1 eV or more lies 2.81 eV higher.", "Some polarisation reaches 1 per μm at 5.58 eV, and each has done so by 6.35 eV. But they don't all reach it at once until 7.33 eV.", "Up to 13 eV, the mean ε₂, smoothed, has a peak of 2.7 at 10.2 eV.", "The onsets share the error of HSE06's gap. In our tests on crystals other than halides to which it gave 4 to 6 eV, HSE06 missed 14 measured band gaps by 0.4 eV on average, nearly always too narrow, and 28 edges of absorption by as much, either way.", "The remaining notes are on the crystal's structure and ground state.", "Another structure of this formula, one from the Materials Project in space group P-1, lies 7 meV per atom below the crystal."]}, "run_times": {"this_property": ["HSE06 single point with band energies (38 atoms, 12 k-points, bands at 3 k-points): 53 s on 16 vCPUs (Intel Xeon).", "r²SCAN+rVV10 single point with independent-particle optics, 2 runs (38 atoms, 45 k-points): 47 s (1 k-point for the optics, 62 empty bands) and 8.6 min (103 empty bands) on 16 vCPUs (AMD EPYC).", "Together these used 2.7 vCPU-hours."]}}